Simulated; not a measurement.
{"formula": "K2LiNpSe4", "space_group": "P2/m", "property": "electric field gradients and quadrupole couplings", "method": {"name": "r²SCAN+rVV10", "program": "dft", "known_error": "In our tests on 74 crystals, none a known magnet or with a U, 83 quadrupole couplings lay typically 10% from the measured ones, but small ones can be far off, and in four salts with nearly degenerate d orbitals Fe's Mössbauer splittings were mostly 1.6 to 3 times too large."}, "notes": ["The gradients are for atoms at rest. Vzz is the tensor's principal value of largest size. A coupling is the size of eQVzz/h, for the isotope's tabulated quadrupole moment Q (Stone, IAEA, INDC(NDS)-0833, 2021). A site's number counts its element's sites in the structure's order.", "Spin–orbit coupling is left out, which can move the gradients at and beside Np. In our tests it moved some heavy elements' by next to nothing, and Bi's in Bi₂Se₃ by over half.", "The gradients are those of the magnetic state, whose order, uneven filling of the orbitals or slight distortion can give a site a gradient or an asymmetry that the structure's symmetry forbids. Where it makes a site's atoms differ, the largest is given. An NQR line leaves out the hyperfine field of that order, which would split it.", "The remaining notes are on the crystal's structure and ground state.", "A partly filled 5f shell has several states in r²SCAN, and a calculation can end in one that is up to 0.1 eV per atom above the lowest, with another gap and another ranking of the magnetic orders.", "The ground state's moments on neptunium are the spins alone, without the orbital moments that spin–orbit coupling brings. The real moments on neptunium, and their order, may be quite different, or they may vanish.", "r²SCAN puts the filled 5f levels of neptunium too high and the empty ones too low, so the real gap may be much wider than r²SCAN's.", "r²SCAN+rVV10 can choose the wrong magnetic order, or give one to a crystal that really has none."], "caution": "The crystal's structure or ground state is in some doubt; see the notes after the results.", "structure": {"cell": {"a": 6.942, "b": 4.223, "c": 7.845, "beta": 107.53}, "sites": [["K", "1a", 0, 0, 0], ["K", "1e", 0.5, 0.5, 0], ["Li", "1f", 0, 0.5, 0.5], ["Np", "1g", 0.5, 0, 0.5], ["Se", "2m", 0.2509, 0, 0.6986], ["Se", "2n", 0.2684, 0.5, 0.2969]], "relaxed_in": "r²SCAN+rVV10", "starting_structure": "a calculated one from the Alexandria database"}, "values": {"sites": {"K1": {"Vzz_1e21_V_per_m2": -1.63, "asymmetry": 0.4, "isotope": "39K", "quadrupole_coupling_size_MHz": 2.38, "highest_NQR_line_MHz": 1.22}, "K2": {"Vzz_1e21_V_per_m2": -2.02, "asymmetry": 0.29, "isotope": "39K", "quadrupole_coupling_size_MHz": 2.95, "highest_NQR_line_MHz": 1.49}, "Li": {"Vzz_1e21_V_per_m2": -0.025, "asymmetry": 0.73, "Vzz_axis": "at 16° to its shortest bond (to Se)", "isotope": "7Li", "quadrupole_coupling_size_MHz": 0.024, "highest_NQR_line_MHz": 0.013}, "Np": {"Vzz_1e21_V_per_m2": null}, "Se1": {"Vzz_1e21_V_per_m2": 5.65, "asymmetry": 0.15}, "Se2": {"Vzz_1e21_V_per_m2": -2.96, "asymmetry": 0.25}}}, "ground_state": {"method": "r²SCAN+rVV10", "program": "dft", "energy_above_hull_meV_per_atom": 89, "magnetic_order": "antiferromagnetic"}, "notes_on_the_results": {"notes": ["In 10²¹ V/m², Vzz comes out as +12.4 (asymmetry 0.15) at Np. That isn't given as a value, since the f shell may be partly filled, and this calculation can't be relied on for which of its orbitals are filled.", "The remaining notes are on the crystal's structure and ground state.", "The ground state's band edges weren't searched for again with spin–orbit coupling, so its gap with that may be too wide."]}, "run_times": {"this_property": ["r²SCAN+rVV10 single point with electric field gradients (32 atoms, 60 k-points, spin-polarised): 3.1 min on 16 vCPUs (Intel Xeon)."]}}